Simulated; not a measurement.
{"formula": "C6H16Cl6N4O4Re", "space_group": "P-1", "property": "magnetic ground state among collinear orders", "method": {"name": "r²SCAN+rVV10", "program": "dft", "known_error": "On insulators without a U in our tests, it told rightly whether a magnet has a net moment or is an antiferromagnet in 124 of 135, missed measured ordered moments by 0.4 μB on average, and gave an order to 9 of 22 that really have none. Its competing phases and elements may have used any of our builds. Put on one zero, their energies agreed within 0.13 meV per atom in nine of ten, but about one magnetic run in fifty ended in another state."}, "notes": ["The moments are spins alone, and a site's is that within a sphere whose radius is about 0.4 of its atom's shortest bond.", "A label such as Cl1 counts that element's sites, in the structure's order.", "The values with spin–orbit coupling rest on a further run, with no atom moved and the spins started along c. All the others leave it out.", "Without a U, the gap in r²SCAN+rVV10 of a compound with moments on an open d shell can be several times too narrow.", "With spin–orbit coupling a gap in r²SCAN+rVV10 is usually too narrow, so it needn't be nearer the real one than the gap without.", "The magnetic orders were compared without spin–orbit coupling, which is strong on Re, and can change which is lowest."], "caution": "Some of these results are doubtful; see the notes after them.", "values": {"magnetic_order": "ferromagnetic", "kind_of_order_is_decided_in_this_method": false, "net_moment_μB_per_formula_unit": 3.0, "magnetisation_T": 0.083, "site_moments_μB": {"Re": 1.82, "Cl1": 0.04, "Cl2": 0.05, "Cl3": 0.06}, "with_spin_orbit": {"sizes_of_spin_moments_μB": {"Re": 1.78}, "net_spin_moment_μB_per_formula_unit": 2.94}, "without_it_on_the_same_k_points": {"sizes_of_spin_moments_μB": {"Re": 1.82}, "net_spin_moment_μB_per_formula_unit": 3.0}, "list_of_orders": [{"order": "spins opposed in all of the Re–Re pairs at 7.85 Å, none at 7.96 Å and none at 8.15 Å", "energy_meV_per_magnetic_atom": -0.2}, {"order": "spins opposed in none of the Re–Re pairs at 7.85 Å, all at 7.96 Å and none at 8.15 Å", "energy_meV_per_magnetic_atom": -0.1}, {"order": "parallel spins", "energy_meV_per_magnetic_atom": 0}, {"order": "spins opposed in none of the Re–Re pairs at 7.85 Å, none at 7.96 Å and all at 8.15 Å", "energy_meV_per_magnetic_atom": 0.0}]}, "structure": {"cell": {"a": 7.846, "b": 7.964, "c": 8.155, "alpha": 108.5, "beta": 111.93, "gamma": 99.69}, "sites": [["N", "2i", 0.3157, 0.5976, 0.5468], ["N", "2i", 0.4639, 0.6712, 0.3907], ["H", "2i", 0.1409, 0.7762, 0.5265], ["H", "2i", 0.1716, 0.6028, 0.8796], ["H", "2i", 0.271, 0.4456, 0.8574], ["H", "2i", 0.2633, 0.1396, 0.792], ["H", "2i", 0.2879, 0.5593, 0.6475], ["H", "2i", 0.3265, 0.8651, 0.3181], ["H", "2i", 0.4453, 0.3135, 0.6721], ["H", "2i", 0.4749, 0.2753, 0.9407], ["Re", "1a", 0, 0, 0], ["C", "2i", 0.2466, 0.7261, 0.4893], ["C", "2i", 0.3391, 0.7717, 0.3897], ["C", "2i", 0.4485, 0.5643, 0.486], ["O", "2i", 0.2743, 0.5674, 0.8521], ["O", "2i", 0.3609, 0.2524, 0.8221], ["Cl", "2i", 0.0581, 0.0768, 0.3271], ["Cl", "2i", 0.066, 0.3189, 0.0551], ["Cl", "2i", 0.3293, 0.0292, 0.09]], "relaxed_in": "r²SCAN+rVV10", "starting_structure": "a measured one from the Crystallography Open Database"}, "ground_state": {"method": "r²SCAN+rVV10", "program": "dft", "energy_above_hull_meV_per_atom": 139}, "notes_on_the_results": {"notes": ["By their coarse meshes of k-points, the list's energies can be several meV off.", "The magnetic order is undecided, since the lowest states are too close to rank with confidence. One of them has opposed spins and no net moment, and the values are for another. The spins lie 7.8 Å or more apart and hardly couple, so they would be paramagnetic at all but the lowest temperatures.", "No state is clearly lower than this one, of those found from nine collinear starts. The list's distances and energies, per Re, are from rougher runs with fewer k-points, on the structure relaxed from parallel spins. With the full k-points, and relaxed only where that promised a gain, the best other state lies 0.2 meV per Re lower. That is so slight that parallel spins are shown by convention. The gap depends on the order: in r²SCAN+rVV10 and on the same k-points, another state, with opposed spins and no net moment, has a gap that is 0.06 eV wider. The list leaves out further states, from 0.0 up.", "Other spin states of Re were relaxed from the one that is given, of a net 3 μB per Re, with any net moment held. They kept its symmetry, so another distortion could lower them. The state of 1 μB lies 602 meV per Re higher."]}}